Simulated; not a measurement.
{"what": "The passage of one Sc atom through monolayer 1H-MoSe₂ with O in place of one Se of the upper face.", "series": ["Metals through monolayer 1H-MoSe₂ with O in place of one Se of the upper face (the metal changes)", "Sc through openings in monolayer 1H-MoSe₂ (the opening changes)", "Sc through sheets with O in place of one chalcogen of the upper face (the sheet changes)"], "method": "Plane-wave PAW DFT in our DFT code, with a smooth cutoff about 540 eV, Gaussian smearing of 0.01 eV, a dipole correction and a search for lower electronic states at each minimum and top. Structures, and every value that names no other method, are from r²SCAN+rVV10 on Γ alone, at its own lattice constant. The values of HSE06+rVV10, rev-vdW-DF2, RPBE are single points at those structures, and not their own minima or saddles. HSE06's rVV10 has our DFT code's own fitted damping. RPBE has no dispersion. Each value under energies includes the change that r²SCAN+rVV10 gave on a Γ-centred 3×3 k-mesh. The periodic cell is neutral, with one guest, and the sheet free-standing, with no substrate, metal film or field. Energies are static, with no zero-point or thermal terms, and with collinear spin and no spin–orbit coupling.", "search": "The learned potential PET-MAD-S 1.6 proposed the structures: it dropped the atom on up to ten spots of each face (or of one, where they're alike) and put it at 16 random places in the sheet, all within 2.5 Å of the defect's middle, and relaxed 14 ways through, of which 3 had their minima relaxed in DFT. The minima and tops given here were then relaxed in r²SCAN+rVV10, with every atom free and the cell fixed, the tops by a climbing elastic band. The atom was also dropped into the widest channel in r²SCAN+rVV10 itself. The path is the lowest over all those hops, which may be joined through copies by symmetry. Hops that looked far lower than the highest weren't climbed. No path was tried on which the atom stays behind in place of one of the sheet's, so a lower route may exist. Bands were split at their relaxed dips, which then count as stops.", "lab_check": "The barriers are unchecked, as we found no measured one for a metal's passage through a known opening. Against related measurements, mostly on supported sheets or bulk crystals, r²SCAN+rVV10 missed two of our marks. Taking a top under the free atom's energy plus 0.3 eV as passable, it gave 4 of 5 reported outcomes (3 of them inferred with DFT's help), but not the only one that was blocked, Au at bilayer silica. For K on graphene it gave a binding 46% (0.46 eV) stronger, and a height just over 7% lower, than those on graphite, against marks of 25% and 7%. It met our marks on 6 bond lengths in graphene's holes (1.2% off on average; 4 are EXAFS fits of N-doped carbon powders) and on adatoms' sites and magnetism (5 of 6 right, but not Co's site).", "known_errors": "The search can miss a lower path or minimum. A second one, with other random starts and twice the effort, moved 5 of 58 random cases' barriers by over 0.1 eV: one down by 0.4 eV (53%), and four up by 8 to 14%. Another learned potential led DFT to a barrier over 0.1 eV lower in 2 of 27 (by 4 to 5%), and to such a deeper minimum in 1 of 28 (by 7% of its binding). Cells about twice as large moved 10 barriers by 0.05 eV on average (1.5% of their mean, but 45% of the smallest), and their binding energies by up to 7%, though the cases that depend most on the k-mesh weren't among them. In 4 cases VASP, on the same structures, differed by up to 0.02 eV in the barrier (at most 8%) and up to 0.13 eV in the binding energy (29% of that one).", "definitions": "A minimum counts if the guest has pulled none of the sheet's atoms from its place and lies within 3.3 Å of the defect's axis, or else only where no other was found. A landing is the lowest such one that an atom dropped from that side relaxed into, which can lie within the sheet, or at which the proposed paths stopped at over 2.2 Å from the middle on that side, if the way from there has the same top. A barrier is the path's top over that landing, so it leaves out the energy to get away again afterwards. The binding energy is the free atom's and the empty sheet's, less that of the deepest minimum that counts, which needn't lie on the path. A height is over the sheet's middle plane, as that lies about the atom. The solid metal is hcp Sc. A stop at which one of the sheet's atoms has crossed to the other face is no landing.", "empty_sheet": {"cell": "Mo27Se53O1", "unstrained_lattice_constant_A": 3.304, "faces_are_alike": false, "widest_straight_channel_radius_to_the_nuclei_A": 1.83, "cell_moment_muB": {"r²SCAN+rVV10": 0.0, "HSE06+rVV10": 0.0, "rev-vdW-DF2": 0.0, "RPBE": 0.0}, "highest_filled_and_lowest_empty_level_from_the_upper_vacuum_eV": {"r²SCAN+rVV10": [-5.63, -4.09], "HSE06+rVV10": [-5.86, -3.95]}, "about": "This is the lowest form that was found from starts near the plain cut. One whose atoms have hopped to other sites could be lower.", "largest_move_as_the_opening_relaxed_A": 0.25}, "free_atom_moment_muB": {"r²SCAN+rVV10": 1.0, "HSE06+rVV10": 1.0, "rev-vdW-DF2": 1.0, "RPBE": 1.0}, "outcome": "On the way from below the atom meets a trap, out of which it has to climb about 2.2 eV in r²SCAN+rVV10, more than the barrier from that side.", "energies": {"barrier_from_above_eV": {"r²SCAN+rVV10": 2.72, "HSE06+rVV10": 2.74, "rev-vdW-DF2": 2.72, "RPBE": 2.58}, "barrier_from_below_eV": {"r²SCAN+rVV10": 1.1, "HSE06+rVV10": 0.85, "rev-vdW-DF2": 1.1, "RPBE": 1.11}, "binding_energy_eV": {"r²SCAN+rVV10": 3.74, "HSE06+rVV10": 3.73, "rev-vdW-DF2": 3.52, "RPBE": 2.73}, "top_over_the_free_atom_eV": {"r²SCAN+rVV10": -0.96, "HSE06+rVV10": -0.9, "rev-vdW-DF2": -0.76, "RPBE": -0.15}, "top_over_the_deepest_minimum_eV": {"r²SCAN+rVV10": 2.79, "HSE06+rVV10": 2.83, "rev-vdW-DF2": 2.76, "RPBE": 2.58}, "deepest_minimum_over_the_solid_metal_eV": {"r²SCAN+rVV10": 0.45}, "top_over_the_solid_metal_eV": {"r²SCAN+rVV10": 3.24}, "deepest_minimum_over_an_adatom_on_the_perfect_sheet_eV": {"r²SCAN+rVV10": -1.74, "HSE06+rVV10": -2.12, "rev-vdW-DF2": -1.64, "RPBE": -1.44}, "top_over_an_adatom_on_the_perfect_sheet_eV": {"r²SCAN+rVV10": 1.05, "HSE06+rVV10": 0.71, "rev-vdW-DF2": 1.12, "RPBE": 1.15}}, "agreement": {"barrier_from_above": "The 4 functionals span 0.16 eV (6% of r²SCAN+rVV10's value), and agree on the sign.", "binding_energy": "The 4 functionals span 1.01 eV (27% of r²SCAN+rVV10's value), and agree on the sign.", "top_over_the_free_atom": "The 4 functionals span 0.81 eV (84% of r²SCAN+rVV10's value), and agree on the sign."}, "rates": {"about": "log₁₀ of the passages a second of an atom at the upper landing, by Arrhenius's law with an assumed, and not calculated, attempt frequency of 10¹³ per second. It leaves out getting away on the far side, and the atom's leaving by easier ways.", "at_100_C": {"r²SCAN+rVV10": -23.7, "HSE06+rVV10": -24.0, "rev-vdW-DF2": -23.7, "RPBE": -21.8, "spread_in_decades": 2.2}, "at_400_C": {"r²SCAN+rVV10": -7.4, "HSE06+rVV10": -7.5, "rev-vdW-DF2": -7.4, "RPBE": -6.3, "spread_in_decades": 1.2}}, "landing_from_above": {"height_A": 2.28, "nearest_neighbours_A": {"O": [1.84], "Se": [2.61, 2.77, 2.88], "Mo": [2.79, 3.12]}, "guest_hirshfeld_moment_muB": 0.18, "guest_bader_charge_e": 1.63, "sheet_bonds_opened": ["Mo–O from 2.06 to 3.15 Å"], "largest_move_of_a_sheet_atom_A": 0.79, "cell_moment_muB": {"r²SCAN+rVV10": 1.0, "HSE06+rVV10": 1.0, "rev-vdW-DF2": 1.0, "RPBE": 1.0}, "highest_filled_and_lowest_empty_level_from_the_upper_vacuum_eV": {"r²SCAN+rVV10": [-4.05, -3.76], "HSE06+rVV10": [-4.36, -3.61]}}, "landing_from_below": {"height_A": -3.08, "nearest_neighbours_A": {"Se": [2.48, 2.52, 2.52], "Mo": [3.04]}, "guest_hirshfeld_moment_muB": 0.83, "guest_bader_charge_e": 1.4, "largest_move_of_a_sheet_atom_A": 0.3, "cell_moment_muB": {"r²SCAN+rVV10": 3.0, "HSE06+rVV10": 3.0, "rev-vdW-DF2": 3.0, "RPBE": 3.0}, "highest_filled_and_lowest_empty_level_from_the_upper_vacuum_eV": {"r²SCAN+rVV10": [-4.56, -4.12], "HSE06+rVV10": [-4.78, -4.0]}}, "deepest_minimum": {"height_A": 2.16, "nearest_neighbours_A": {"O": [1.84], "Se": [2.65, 2.65], "Mo": [2.67, 3.35, 3.36]}, "guest_hirshfeld_moment_muB": 0.03, "guest_bader_charge_e": 1.63, "sheet_bonds_opened": ["Mo–O from 2.06 to 3.28 Å"], "largest_move_of_a_sheet_atom_A": 0.77, "cell_moment_muB": {"r²SCAN+rVV10": 1.0, "HSE06+rVV10": 1.0, "rev-vdW-DF2": 1.0, "RPBE": 1.0}, "highest_filled_and_lowest_empty_level_from_the_upper_vacuum_eV": {"r²SCAN+rVV10": [-4.12, -3.78], "HSE06+rVV10": [-4.34, -3.59]}}, "top_of_the_path": {"height_A": -1.47, "nearest_neighbours_A": {"O": [2.06], "Se": [2.39, 2.57, 2.57], "Mo": [2.63, 3.04, 3.04]}, "guest_hirshfeld_moment_muB": 0.07, "guest_bader_charge_e": 1.63, "sheet_bonds_opened": ["Mo–Se from 2.54 to 4.86 Å"], "largest_move_of_a_sheet_atom_A": 1.28, "cell_moment_muB": {"r²SCAN+rVV10": 1.0, "HSE06+rVV10": 1.0, "rev-vdW-DF2": 1.0, "RPBE": 1.0}, "highest_filled_and_lowest_empty_level_from_the_upper_vacuum_eV": {"r²SCAN+rVV10": [-5.2, -4.62], "HSE06+rVV10": [-5.52, -4.48]}, "energy_of_bending_the_sheet_alone_eV": 6.73}, "path": {"about": "From above to below, in r²SCAN+rVV10, without the finer mesh. Energies count from the landing from above, and the images' include the smearing's entropy.", "steps": [{"minimum_eV": 0.0, "height_A": 2.28, "nearest_neighbours_A": {"O": [1.84], "Se": [2.61, 2.77, 2.88], "Mo": [2.79, 3.12]}}, {"hop": "not climbed, as it looked far lower than the highest"}, {"minimum_eV": 0.26, "height_A": 2.39, "nearest_neighbours_A": {"O": [2.0], "Se": [2.48, 2.64, 2.88], "Mo": [2.75, 3.25, 3.44]}}, {"hop": "not climbed, as it looked far lower than the highest"}, {"minimum_eV": -0.09, "height_A": 2.16, "nearest_neighbours_A": {"O": [1.84], "Se": [2.65, 2.65], "Mo": [2.67, 3.35, 3.36]}}, {"hop": "climbed", "top_eV": 2.67, "images_height_A": [2.16, 1.23, 0.32, -0.59, -1.47, -1.71, -1.67, -2.4, -2.88], "images_eV": [-0.09, 1.25, 1.3, 1.64, 2.67, 2.36, 2.34, 1.86, 0.44], "images_cell_moment_muB": [1.0, 1.0, 1.0, 1.0, 1.0, 1.0, 1.0, 1.0, 1.0]}, {"minimum_eV": 0.44, "height_A": -2.88, "nearest_neighbours_A": {"O": [2.01], "Se": [2.32, 2.78, 2.78], "Mo": [3.27, 3.27]}}, {"hop": "climbed", "top_eV": 1.81, "images_height_A": [-2.88, -2.74, -2.41, -1.84, -2.01, -2.38, -2.62], "images_eV": [0.44, 0.59, 1.51, 1.81, 1.7, 1.11, 0.89], "images_cell_moment_muB": [1.0, 1.0, 1.0, 1.0, 1.0, 1.0, 1.0]}, {"minimum_eV": 0.89, "height_A": -2.62, "nearest_neighbours_A": {"Se": [2.32, 2.84, 2.84], "Mo": [3.05, 3.05]}}, {"hop": "not climbed, as it looked far lower than the highest"}, {"minimum_eV": 1.61, "height_A": -3.08, "nearest_neighbours_A": {"Se": [2.48, 2.52, 2.52], "Mo": [3.04]}}], "crosses_this_far_from_the_axis_A": 1.2, "higher_paths_tops_eV": [2.71]}, "structures": {"about": "Cartesian positions in Å, from r²SCAN+rVV10, of the guest and of 24 of the sheet's atoms about its way.", "cell": [[14.866, 8.583, 0.0], [-14.866, 8.583, 0.0], [0.0, 0.0, 17.0]], "empty": ["Mo 3.28 -1.89 -0.03", "Mo 1.55 0.89 -0.09", "Se 3.20 0.01 1.62", "Se 3.30 0.01 -1.68", "Se -4.94 2.85 1.67", "Se -4.96 2.86 -1.65", "Mo -1.55 0.89 -0.10", "O 0.00 0.00 0.93", "Se 0.00 0.00 -1.90", "Mo -3.29 3.79 0.00", "Se -1.61 2.77 1.62", "Se -1.66 2.85 -1.68", "Mo 0.00 3.79 -0.03", "Se 1.61 2.77 1.62", "Se 1.66 2.85 -1.68", "Mo -3.28 -1.90 -0.03", "Se -1.59 -2.78 1.62", "Se -1.64 -2.86 -1.68", "Mo 0.00 -1.78 -0.10", "Se 1.59 -2.78 1.62", "Se 1.64 -2.86 -1.68", "Mo -4.93 0.96 0.00", "Se -3.20 0.01 1.62", "Se -3.30 0.01 -1.68"], "landing_from_above": ["Sc -0.52 0.81 2.32", "Mo 3.33 -1.93 -0.03", "Mo 1.63 0.82 0.06", "Se 3.35 -0.06 1.67", "Se 3.29 0.00 -1.65", "Se -4.99 2.89 1.61", "Se -5.00 2.86 -1.71", "Mo -1.78 1.12 -0.15", "O 0.49 -0.42 1.39", "Se -0.06 0.02 -1.63", "Mo -3.37 3.87 -0.08", "Se -1.76 2.99 1.62", "Se -1.68 3.00 -1.76", "Mo -0.05 3.82 0.00", "Se 1.46 2.69 1.83", "Se 1.64 2.79 -1.58", "Mo -3.27 -1.88 0.02", "Se -1.59 -2.81 1.68", "Se -1.61 -2.84 -1.62", "Mo 0.08 -1.90 0.02", "Se 1.72 -2.92 1.65", "Se 1.65 -2.88 -1.67", "Mo -4.97 0.97 -0.03", "Se -3.22 0.06 1.65", "Se -3.36 -0.02 -1.71"], "landing_from_below": ["Sc -1.73 1.00 -3.30", "Mo 3.28 -1.90 -0.02", "Mo 1.57 0.92 -0.11", "Se 3.20 0.01 1.62", "Se 3.34 0.02 -1.67", "Se -4.95 2.86 1.66", "Se -5.01 2.89 -1.67", "Mo -1.50 0.87 -0.27", "O 0.00 0.00 0.82", "Se 0.17 -0.10 -2.14", "Mo -3.36 3.82 -0.03", "Se -1.62 2.72 1.49", "Se -1.66 3.02 -1.80", "Mo 0.05 3.79 -0.05", "Se 1.61 2.76 1.62", "Se 1.71 2.86 -1.71", "Mo -3.26 -1.94 -0.05", "Se -1.59 -2.78 1.62", "Se -1.62 -2.91 -1.71", "Mo -0.01 -1.82 -0.11", "Se 1.59 -2.77 1.62", "Se 1.66 -2.90 -1.67", "Mo -4.99 0.99 -0.03", "Se -3.16 0.05 1.49", "Se -3.44 -0.07 -1.80"], "deepest_minimum": ["Sc -0.85 0.50 2.18", "Mo 3.34 -1.93 -0.04", "Mo 1.70 0.84 0.03", "Se 3.38 -0.05 1.66", "Se 3.32 0.00 -1.68", "Se -4.98 2.87 1.58", "Se -4.97 2.87 -1.70", "Mo -1.96 1.13 -0.16", "O 0.56 -0.33 1.33", "Se -0.10 0.06 -1.58", "Mo -3.31 3.88 -0.05", "Se -1.71 2.95 1.68", "Se -1.65 3.00 -1.76", "Mo -0.02 3.81 0.02", "Se 1.59 2.75 1.70", "Se 1.64 2.79 -1.60", "Mo -3.31 -1.89 0.02", "Se -1.59 -2.76 1.70", "Se -1.60 -2.82 -1.60", "Mo 0.12 -1.89 0.03", "Se 1.74 -2.90 1.66", "Se 1.66 -2.87 -1.68", "Mo -5.01 0.92 -0.05", "Se -3.40 0.01 1.68", "Se -3.42 -0.07 -1.76"], "top_of_the_path": ["Sc -1.06 0.61 -1.78", "Mo 3.35 -1.94 -0.10", "Mo 1.63 0.86 -0.40", "Se 3.15 0.01 1.47", "Se 3.54 -0.03 -1.78", "Se -4.87 2.81 1.74", "Se -4.91 2.83 -1.44", "Mo -2.46 1.42 0.29", "O -0.28 0.16 0.08", "Se 0.84 -0.48 -2.74", "Mo -3.23 4.02 0.13", "Se -1.53 3.06 1.83", "Se -1.72 3.09 -1.68", "Mo 0.05 3.87 -0.05", "Se 1.59 2.63 1.47", "Se 1.68 2.91 -1.81", "Mo -3.33 -1.98 -0.05", "Se -1.49 -2.69 1.47", "Se -1.68 -2.91 -1.81", "Mo 0.07 -1.85 -0.40", "Se 1.57 -2.73 1.47", "Se 1.80 -3.05 -1.78", "Mo -5.10 0.79 0.13", "Se -3.42 -0.20 1.83", "Se -3.54 -0.06 -1.68"]}, "run_times": ["relaxation with r²SCAN+rVV10 in our DFT code (3 atoms): 7 s on 8 vCPUs (AMD EPYC).", "starting structures, relaxed by the learned potential PET-MAD-S 1.6 (81 atoms): 52 s on 4 vCPUs (AMD EPYC).", "r²SCAN+rVV10 relaxations in our DFT code, with searches for lower electronic states, 19 runs (81 to 82 atoms): 172 to 2,687 s each on 16 vCPUs (AMD EPYC, AMD EPYC 9755, Intel Xeon).", "a search for resting places and paths, by the learned potential PET-MAD-S 1.6 (82 atoms): 1,925 s on 8 vCPUs (AMD EPYC).", "r²SCAN+rVV10 climbing elastic band in our DFT code, with a search for lower electronic states at its top, 8 runs (82 atoms): 2,461 to 11,761 s each on 16 vCPUs (AMD EPYC, AMD EPYC 9755, Intel Xeon).", "single points in our DFT code, with searches for lower electronic states, by r²SCAN+rVV10, rev-vdW-DF2, RPBE, 6 runs (1 to 82 atoms): 47 to 3,187 s each on 16 vCPUs (AMD EPYC, Intel Xeon, Intel Xeon Platinum 8488C).", "HSE06+rVV10 single point in our DFT code, started from r²SCAN+rVV10's, with searches for lower electronic states, 4 runs (82 atoms): 62 to 133 s each on one H100.", "single points in our DFT code, with searches for lower electronic states, by r²SCAN+rVV10 (81 atoms): 745 s on 16 vCPUs (Intel Xeon).", "HSE06+rVV10 single point in our DFT code, started from r²SCAN+rVV10's, with searches for lower electronic states, 2 runs (1 to 81 atoms): 16 to 54 s each on one H200.", "r²SCAN+rVV10 relaxation of the solid metal in our DFT code (2 atoms): 23 s on 8 vCPUs (AMD EPYC)."]}